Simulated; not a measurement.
{"formula": "V2MoPd9", "space_group": "P4/mmm", "property": "orbital make-up of the electronic states", "method": {"name": "r²SCAN, with Löwdin's projections of the states", "program": "our DFT code", "known_error": "In our tests on 61 crystals, our DFT code and VASP agreed within 0.05 eV on a centre and 1 point on a share nine times in ten, but another choice of orbitals often changes a share by 10 to 60% of itself, and typically moves a centre by 0.1 eV, or by 0.3 for an early metal's d and 0.7 for a metal's p."}, "notes": ["Our DFT code projects the states on free atoms' orbitals, made orthogonal by Löwdin's method, and our own script averages over energy, so counts and shares are approximate.", "A shell's centre is the mean energy of the middle 80% of its filled states, over all its element's atoms, and its marks are the means around their 10% and 90% points. Its count includes its share of the bonds, so a formally empty shell has one too.", "Energies are from the Fermi level, and states are counted down to −12 eV, or −17 for V 3d and Mo 4d. A shell may have gaps between its marks, so its centre is a mean and needn't be a level. Weight in a distant band can pull a mark far out, and the centre too.", "Densities of states are of both spins, and are converged to about 5%, except beside narrow peaks and in dips. Those at the Fermi level are averaged over about 0.1 eV, so beside a steep edge they take in its tail.", "The rest of the states lies in shells that aren't named, such as most elements' outer s, or in no orbital, as between the atoms. Most metals' empty p shells aren't projected on, so their neighbours' counts and shares take in part of that weight.", "The remaining notes are on the crystal's structure and ground state.", "r²SCAN can give a metal moments that are too large, or that the real one lacks, and can choose the wrong order."], "values": {"filled_shells": {"V 3d": {"electrons_per_atom": 3.6, "centre_eV": -1.98, "lower_mark_eV": -4.7, "upper_mark_eV": -0.3}, "Mo 4d": {"electrons_per_atom": 5.0, "centre_eV": -2.9, "lower_mark_eV": -5.5, "upper_mark_eV": -0.3}, "Pd 4d": {"electrons_per_atom": 9.3, "centre_eV": -3.25, "lower_mark_eV": -5.1, "upper_mark_eV": -1.1}}, "states_at_the_fermi_level_per_eV_per_atom": 0.66, "mean_states_per_eV_per_atom_in_ranges_from_the_fermi_level": {"−1.5 to 0 eV": 1.0, "−0.3 to 0 eV": 0.75, "0 to 0.3 eV": 0.66, "0 to 1.5 eV": 0.85}, "shares_at_the_fermi_level_percent": {"V 3d": 36, "Pd 4d": 34, "Mo 4d": 18, "the rest": 11}, "states_at_the_fermi_level_per_eV_per_atom_of_its_element": {"V 3d": 1.45, "Mo 4d": 1.45, "Pd 4d": 0.3}}, "structure": {"cell": {"a": 3.911, "c": 11.612}, "sites": [["V", "2g", 0, 0, 0.3379], ["Mo", "1a", 0, 0, 0], ["Pd", "1c", 0.5, 0.5, 0], ["Pd", "2e", 0, 0.5, 0.5], ["Pd", "2h", 0.5, 0.5, 0.3331], ["Pd", "4i", 0, 0.5, 0.1672]], "relaxed_in": "r²SCAN", "starting_structure": "a calculated one from the Alexandria database"}, "ground_state": {"method": "r²SCAN", "program": "our DFT code", "energy_above_hull_meV_per_atom": 38, "magnetic_order": "antiferromagnetic"}, "notes_on_the_results": {"notes": ["Within 1.5 eV of the Fermi level the density of states, per eV and atom and averaged over about 0.1 eV, is highest (1.32) at −1.35 eV. Within 1.5 eV of the Fermi level it is lowest (0.61) at +0.05 eV."]}, "run_times": {"this_property": ["Our DFT code, r²SCAN single point with density of states (24 atoms, 7×7×7 k-mesh, 12×12×12 k-mesh for the density of states, spin-polarised): 6.1 min on 16 vCPUs (Intel Xeon)."]}}